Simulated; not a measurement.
{"series": "Crystals of M(C10H16)(cod) (C10H16 is C=C[CH-]CCC(C)=C([CH2-])C; cod is C1CC=CCCC=C1)", "what_changes": "the metal M, or the crystal's form", "about": "These values are gathered from the members' own records, and the series may have further members that aren't given here. A pair of members is compared in the methods that have both. The methods disagree on it if two put it in opposite orders, each by more than any stated margin, and it's otherwise too close to tell if one is within that margin. Signs are counted likewise. A percentage is null where the mean size is within the margin. Agreement between methods doesn't show that they're right.", "quantities": [{"quantity": "the static energy of sublimation, in kJ/mol", "methods_and_checks": ["Plane-wave PAW DFT in VASP 6.6.1, at 520 eV, without spin–orbit coupling. rev-vdW-DF2 relaxed the crystal, with its cell and in its starting symmetry unless a mode at Γ proved clearly unstable, and the free molecule. r²SCAN-D4, r²SCAN+rVV10 and, in all but the dearest crystals, PBE0-D4 are single points on those structures. The compound is taken to stay this crystal and to evaporate whole: melting, other crystal forms, the loss of a ligand and decomposition weren't calculated, so a value doesn't show that it can be sublimed. In a check against measurements, rev-vdW-DF2 met our marks for enthalpies and temperatures, but missed our mark for changes between like compounds. They're mostly halides, carbonyls, cyclopentadienyls and β-diketonates, with no amide or alkoxide. Some vibrations, single points and gases' shapes were redone after its first scores. On 69 measured crystals the enthalpy's mean error was 13% in rev-vdW-DF2, 13% in r²SCAN-D4, 19% in r²SCAN+rVV10 and 11% in PBE0-D4, with biases of +8%, +3%, +17% and +3%. Part of that is the measurements', as two of one compound differ by 13% on average, in the 39 that have several. In rev-vdW-DF2 the change between 92 like pairs was off by 14 kJ/mol (81% of its mean size), with the right sign in 40 of the 53 changes of 10 kJ/mol or more. On 29, the kelvins at which a measured pressure is reached were off by 8%, 12%, 8% and 12%, in that order of methods, and the pressures by a mean 1.0, 1.6, 1.0 and 1.7 powers of ten. For the 16 metal-organics, hypothetical packings included, log10 of the calculated pressure over the measured one averaged +1.2, +1.9, +0.1 and +2.4, and 9 M(acac)3's entropies of sublimation were 12 to 20% too high, which r²SCAN+rVV10's high enthalpies offset. Hypothetical packings were off by 24% in 25 enthalpies and 15% in 6 temperatures, in rev-vdW-DF2. The worst temperature, ZrBr4's, was off by -44%."], "members": [{"member": "Ru(C10H16)(cod) in Pbca, COD 7053168", "rev-vdW-DF2": 118.8, "r²SCAN-D4": 104.8, "r²SCAN+rVV10": 124.9, "PBE0-D4": 96.3}, {"member": "Os(C10H16)(cod) in Pbca, hypothetical, packed as its analogue in COD 7053168", "rev-vdW-DF2": 117.1, "r²SCAN-D4": 104.0, "r²SCAN+rVV10": 123.2, "PBE0-D4": 96.9}], "agreement": {"margin": 2.0, "all methods": {"on_each_member's_sign": {"agree": 2, "disagree": 0}, "on_each_pair's_order": {"agree": 0, "disagree": 0, "too_close_to_tell": 1}}, "r²SCAN-D4 against rev-vdW-DF2": {"on_each_member's_sign": {"agree": 2, "disagree": 0}, "on_each_pair's_order": {"agree": 0, "disagree": 0, "too_close_to_tell": 1}, "mean_difference": -13.5, "mean_absolute_difference_as_percent_of_the_mean_size": 11.5, "mean_absolute_difference_in_changes_between_members_as_percent_of_their_mean_size": null}, "r²SCAN+rVV10 against rev-vdW-DF2": {"on_each_member's_sign": {"agree": 2, "disagree": 0}, "on_each_pair's_order": {"agree": 0, "disagree": 0, "too_close_to_tell": 1}, "mean_difference": 6.1, "mean_absolute_difference_as_percent_of_the_mean_size": 5.2, "mean_absolute_difference_in_changes_between_members_as_percent_of_their_mean_size": null}, "PBE0-D4 against rev-vdW-DF2": {"on_each_member's_sign": {"agree": 2, "disagree": 0}, "on_each_pair's_order": {"agree": 0, "disagree": 0, "too_close_to_tell": 1}, "mean_difference": -21.3, "mean_absolute_difference_as_percent_of_the_mean_size": 18.1, "mean_absolute_difference_in_changes_between_members_as_percent_of_their_mean_size": null}}}]}